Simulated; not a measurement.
{"formula": "YB6", "space_group": "Pm-3m", "property": "sound speeds, the Debye temperature, and rough estimates of the thermal conductivity", "method": {"name": "Christoffel's equation for sound, starting from the crystal as relaxed in r²SCAN", "program": "dft", "run_in": "r²SCAN", "by_quantity": ["Debye temperature, longitudinal speed of sound, transverse speed of sound: r²SCAN, from the elastic constants"], "in_general": "The elastic constants, from strained cells in the ground state's own method, give the speeds and the Debye temperature. Cahill's model gives the conductivity of a glass, and Slack's formula a rough one for the crystal, with no scattering calculated and the anharmonicity guessed from Poisson's ratio. In our test on 51 measured crystals, with r²SCAN's elastic constants, Slack's was typically off by a factor of 2.6, either way. The ground state's own program gives the stresses. Our own scripts fit the elastic constants to them, and apply the published formulas."}, "structure": {"cell": {"a": 4.089}, "sites": [["Y", "1a", 0, 0, 0], ["B", "6f", 0.1989, 0.5, 0.5]], "relaxed_in": "r²SCAN", "starting_structure": "a calculated one from the Materials Project"}, "values": {"longitudinal_sound_speed_of_a_polycrystal_in_km/s": 8.89, "shear_sound_speed_of_a_polycrystal_in_km/s": 4.81, "Debye_mean_of_the_sound_speeds_in_km/s": 4.9, "highest_sound_speed_in_any_direction_in_km/s": 11.36, "lowest_sound_speed_in_any_direction_in_km/s": 3.24, "acoustic_impedance_of_a_polycrystal_in_MRayl": 33.2, "Debye_temperature_from_the_elastic_constants_in_K": 682, "least_lattice_thermal_conductivity_at_300_K_by_Cahill's_model_in_W/(m_K)": 1.56, "lattice_thermal_conductivity_at_300_K_by_Slack's_formula_in_W/(m_K)": null}, "notes_on_the_results": {"notes": ["Sound, from the elastic constants by the DFT code's r²SCAN: in a polycrystal 8.89 km/s lengthwise and 4.81 in shear, from a bulk modulus of 180 GPa, a shear modulus of 86.3 GPa and a density of 3.73 g/cm³. Its acoustic impedance is 33.2 MRayl.", "The three waves' speeds in km/s are 11.36, 3.24 and 3.24 along a. Over all directions they range from 3.24 to 11.36.", "Debye temperature: 682 K, from a mean speed of 4.90 km/s, which is over the single crystal's directions and weights the slowest waves most.", "Cahill's model gives 1.56 W/(m K) at 300 K for the conductivity that its lattice would have as a glass, which is roughly the least that it could have.", "In r²SCAN it is a metal, whose electrons carry and scatter heat, so Slack's estimate is left out."]}, "run_times": {"this_calculation": ["r²SCAN relaxation in a fixed cell for the elastic constants, 2 runs (7 atoms, 17×17×17 k-mesh, 5 steps): 19 to 74 s each on 16 vCPUs."]}}